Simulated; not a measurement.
{"formula": "Pd5Pt2Cu", "space_group": "Immm", "property": "relaxed structure and formation energy", "method": {"name": "r²SCAN", "program": "dft", "known_error": "On alloys and other crystals with few anions or none in our tests, it missed measured formation enthalpies by 0.05 eV per atom and volumes by 1.5% on average. Its competing phases and elements may have used one too. Put on one zero, their energies agreed within 0.13 meV per atom in nine of ten, but about one magnetic run in fifty ended in another state."}, "notes": ["A learned potential took the relaxation's first steps, and DFT finished it. No distortion of lower symmetry was looked for, except any that an order of spins or orbitals brings, so the crystal may be unstable against one.", "The values with spin–orbit coupling rest on a further run, with no atom moved. All the others leave it out.", "The hull is built from a list of measured and predicted phases of these elements, in the same method. Most of those were relaxed by a learned potential and then loosely by DFT, which in a few left the potential's cell as it was.", "In our tests the cohesive energies of 22 transition metals missed by 0.4 eV per atom on average, and a compound carries its elements' errors in proportion.", "The states at the Fermi level are averaged over about 0.1 eV.", "A label such as Pd1 counts that element's sites, in the structure's order.", "The formation energy is relative to fcc Pd (ferromagnetic in r²SCAN, unlike the real metal; the moments lower that metal by about 10 meV per Pd atom), fcc Pt and fcc Cu."], "caution": "Some of these results are doubtful; see the notes after them.", "values": {"formation_energy_eV_per_atom": -0.067, "energy_above_hull_meV_per_atom": 0, "cohesive_energy_eV_per_atom": 4.54, "band_gap_eV": 0.0, "states_at_fermi_level_per_eV_per_atom": 1.54, "unenhanced_sommerfeld_coefficient_mJ_per_K2_per_mol_of_atoms": 3.64, "density_g_per_cm3": 14.0, "volume_Å3_per_atom": 14.62, "magnetic_order": "none", "formation_energy_with_spin_orbit_eV_per_atom": -0.072, "band_gap_with_spin_orbit_eV": 0.0, "states_at_fermi_level_with_spin_orbit_per_eV_per_atom": 1.38, "dimensions_of_bonding": 3, "is_polar": false, "nearest_neighbours_Å": {"Pd–Cu": 2.74, "Pd–Pd": 2.74, "Pd–Pt": 2.74}, "neighbours": {"Pd1": "8 Pd at 2.74 Å, 2 Cu at 2.75 Å and 2 Pt at 2.75 Å [cuboctahedron]", "Pd2": "6 Pd (2 at 2.74 and 4 at 2.75 Å), 4 Pt at 2.74 Å and 2 Cu at 2.74 Å [cuboctahedron]", "Pt1": "8 Pd at 2.74 Å, 2 Pt at 2.75 Å and 2 Cu at 2.75 Å [cuboctahedron]", "Pt2": "10 Pd (8 at 2.74 and 2 at 2.75 Å) and 2 Pt at 2.75 Å [cuboctahedron]", "Cu": "10 Pd (8 at 2.74 and 2 at 2.75 Å) and 2 Pt at 2.75 Å [cuboctahedron]"}, "lowest_mixture_of_other_formulas": [{"formula": "Pd3Pt", "space_group": "Cmmm", "share_of_atoms": 0.5, "formation_energy_eV_per_atom": -0.026, "structure_is_by_analogy": true}, {"formula": "Pd2PtCu", "space_group": "Cmmm", "share_of_atoms": 0.5, "formation_energy_eV_per_atom": -0.102, "structure_is_from": "Alexandria"}], "energy_above_that_mixture_meV_per_atom": -4}, "structure": {"cell": {"a": 5.493, "b": 5.502, "c": 7.74}, "sites": [["Pd", "2a", 0, 0, 0], ["Pd", "8k", 0.25, 0.25, 0.25], ["Pt", "2c", 0.5, 0.5, 0], ["Pt", "2d", 0.5, 0, 0.5], ["Cu", "2b", 0, 0.5, 0.5]], "relaxed_in": "r²SCAN", "before_relaxation": {"source": "a guess, made by putting other elements into another crystal's structure, and relaxing or resizing it with learned potentials", "space_group": "Immm", "cell": {"a": 5.49, "b": 5.532, "c": 7.717}, "sites": [["Pd", "2a", 0, 0, 0], ["Pd", "8k", 0.25, 0.25, 0.25], ["Pt", "2c", 0.5, 0.5, 0], ["Pt", "2d", 0.5, 0, 0.5], ["Cu", "2b", 0, 0.5, 0.5]]}}, "notes_on_the_results": {"notes": ["Learned potentials relaxed some other structures of this formula and put them higher, and DFT didn't calculate them, so one may still be lower. The nearest is in space group I4/mmm, and is estimated to lie about 30 meV per atom higher.", "The relaxed crystal is itself among the listed phases, one built by analogy with a form of Li₂Pd₅Cu.", "Weak moments appear on a coarse mesh of k-points, but not on the finest.", "Spin–orbit coupling's change in the states at the Fermi level is so large that it may come from a sharp peak in the density of states, and is then unreliable."]}, "run_times": {"relaxation_and_ground_state": ["The learned potential PET-MAD, first guess at the structure, which DFT may not use (8 atoms): 11 s on 4 vCPUs (AMD EPYC).", "r²SCAN single point, 10 runs (8 atoms): from 11 s (7×7×7 k-mesh, light settings) to 23 s (7×7×7 k-mesh, spin-polarised, light settings) on 4 vCPUs (AMD EPYC), summing to 2.9 min.", "r²SCAN single point, 3 runs (8 atoms, spin-polarised): from 12 s (7×7×7 k-mesh, light settings) to 37 s (9×9×9 k-mesh) on 16 vCPUs (AMD EPYC), summing to 75 s.", "r²SCAN relaxation, 2 runs (8 atoms): 12 s (7×7×7 k-mesh, spin-polarised, 5 steps) and 15 s (9×9×9 k-mesh, 4 steps) on 16 vCPUs (AMD EPYC).", "r²SCAN single point with band energies (8 atoms, 7×7×7 k-mesh, bands at 280 k-points): 12 s on 16 vCPUs (AMD EPYC).", "r²SCAN single point with density of states (8 atoms, 6×6×6 k-mesh, 12×12×12 k-mesh for the density of states): 13 s on 16 vCPUs (AMD EPYC).", "r²SCAN+SOC single point with density of states (8 atoms, 6×6×6 k-mesh, 12×12×12 k-mesh for the density of states): 34 s on 16 vCPUs (AMD EPYC).", "Together these used 55 vCPU-minutes."]}}